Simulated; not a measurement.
{"formula": "InBS2", "space_group": "R-3m", "property": "band gap", "method": {"name": "HSE06, without phonons or spin–orbit coupling, but for the values that name the coupling", "program": "dft", "known_error": "In our tests on 150 semiconductors to which it gave 1 to 4 eV, HSE06 missed the measured gap by 0.3 eV on average, and was up to about 1 eV too narrow in ionic ones."}, "notes": ["HSE06's band edges were sought on its k-mesh, at points where the ground state's bands lie at or near their edges, and where its own levels pointed to a narrower gap. So a place that symmetry doesn't fix is usually taken from those bands, and is only rough.", "Coordinates of k are in the reciprocal axes of the conventional cell."], "values": {"band_gap_eV": 2.21, "gap_type": "indirect", "valence_top_at": "near k = (0, 0.4, 0.26)", "conduction_bottom_at": "near k = (0.03, 0.2, 0.01)", "least_direct_gap_eV": 2.31, "least_direct_gap_at": "near k = (0.01, 0.26, 0.05)", "band_gap_with_spin_orbit_eV": 2.18}, "structure": {"cell": {"a": 9.951, "c": 17.533}, "sites": [["In", "18h", 0.1374, 0.8626, 0.0829], ["B", "18h", 0.1022, 0.8978, 0.2948], ["S", "18h", 0.1068, 0.8932, 0.7392], ["S", "18h", 0.1246, 0.8754, 0.4064]], "relaxed_in": "r²SCAN", "starting_structure": "a calculated one from the Alexandria database"}, "ground_state": {"method": "r²SCAN", "program": "dft", "energy_above_hull_meV_per_atom": 160, "band_gap_eV": 1.89, "magnetic_order": "none"}, "notes_on_the_results": {"notes": ["At their nearest, the two edges' k-points lie 0.17 Å⁻¹ apart.", "The gap with spin–orbit coupling is HSE06's, less the 0.03 eV that the coupling takes from the gap in r²SCAN on this structure."]}, "run_times": {"this_property": ["HSE06 single point with band energies (24 atoms, 3×3×3 k-mesh, bands at 6 k-points): 42 s on 16 vCPUs (AMD EPYC).", "r²SCAN+SOC single point with band energies (24 atoms, 3×3×3 k-mesh, with a search for the band edges over many further k-points): 14 s on 16 vCPUs (AMD EPYC).", "Together these used 15 vCPU-minutes.", "Of these, the runs added for a study of the band edges with spin–orbit coupling (methods run: r²SCAN+SOC) used 3.7 vCPU-minutes.", "A calculation may also rest on runs that weren't added for it."]}}